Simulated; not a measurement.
{"formula": "Li2MnSiO4", "space_group": "Pc", "property": "relaxed structure and formation energy", "method": {"name": "r²SCAN+U (U = 1.7 eV on Mn)", "program": "dft", "known_error": "On oxides and halides with a U in our tests, it missed measured formation enthalpies by 0.03 eV per atom and volumes by 1% on average. Its competing phases and elements may have used one too. Put on one zero, their energies agreed within 0.13 meV per atom in nine of ten, but about one magnetic run in fifty ended in another state."}, "notes": ["A learned potential took the relaxation's first steps, and DFT finished it. No distortion of lower symmetry was looked for, except any that an order of spins or orbitals brings, so the crystal may be unstable against one.", "The hull is built from a list of measured and predicted phases of these elements, in the same method. Most of those were relaxed by a learned potential and then loosely by DFT, which in a few left the potential's cell as it was.", "The energies of the metals with a U, and of O₂, F₂ and Cl₂, each have a shift that is fitted to measured formation enthalpies.", "A label such as Li1 counts that element's sites, in the structure's order.", "The formation energy is relative to bcc Li, Mn's fitted energy, diamond Si and O₂'s fitted energy.", "The relaxed crystal is itself among the listed phases, one from the Materials Project.", "Its gap is called direct or indirect in the zone of the magnetic cell, which is twice as large as the crystal's primitive cell and folds its bands.", "In our tests on oxides of divalent Mn or Ni, the gap in r²SCAN with a U was mostly too narrow, by up to 1.8 eV.", "r²SCAN+U can choose the wrong magnetic order, or give one to a crystal that really has none."], "values": {"formation_energy_eV_per_atom": -2.625, "energy_above_hull_meV_per_atom": 7, "band_gap_eV": 3.82, "gap_is_direct": false, "least_direct_gap_eV": 3.88, "density_g_per_cm3": 3.14, "volume_Å3_per_atom": 10.64, "magnetic_order": "antiferromagnetic", "kind_of_order_is_decided_in_this_method": true, "net_moment_μB_per_formula_unit": 0.0, "dimensions_of_bonding": 3, "is_polar": true, "nearest_neighbours_Å": {"Si–O": 1.64, "Li–O": 1.92, "Mn–O": 2.04}, "neighbours": {"Li1": "4 O at 1.95 to 2.06 Å [LiO₄ tetrahedron, angles 106 to 121°]", "Li2": "4 O at 1.92 to 2.03 Å [LiO₄ tetrahedron, angles 105 to 114°]", "Mn": "4 O (2 at 2.04, 1 at 2.05 and 1 at 2.08 Å) [MnO₄ tetrahedron, angles 105 to 116°]", "Si": "4 O (3 at 1.64 and 1 at 1.65 Å) [SiO₄ tetrahedron]", "O1, O2, O3 and O4": "1 Si at 1.64 to 1.65 Å, 2 Li at 1.92 to 2.06 Å and 1 Mn at 2.04 to 2.08 Å"}, "shortest_distances_of_other_pairs_Å": {"Li–Li": 3.0, "Li–Si": 3.02, "Mn–Si": 3.07, "Li–Mn": 3.09}, "lowest_mixture_of_other_formulas": [{"formula": "Li4MnSi2O7", "space_group": "Cc", "share_of_atoms": 0.875, "formation_energy_eV_per_atom": -2.694, "structure_is_from": "the Materials Project"}, {"formula": "MnO", "space_group": "Fm-3m", "share_of_atoms": 0.125, "formation_energy_eV_per_atom": -1.97, "structure_is_from": "the Materials Project"}], "energy_above_that_mixture_meV_per_atom": -21}, "measured": ["Measured on Li2MnSiO4 (Pmn21): volume 10.52 Å³/atom (295 K, diffraction)."], "structure": {"cell": {"a": 4.995, "b": 5.44, "c": 8.005, "beta": 128.49}, "sites": [["Li", "2a", 0, 0.1521, 0], ["Li", "2a", 0.2518, 0.317, 0.7523], ["Mn", "2a", 0.7469, 0.3353, 0.2455], ["Si", "2a", 0.4947, 0.1694, 0.5008], ["O", "2a", 0.1732, 0.1722, 0.5067], ["O", "2a", 0.3752, 0.3209, 0.286], ["O", "2a", 0.5986, 0.1134, 0.9939], ["O", "2a", 0.8241, 0.3042, 0.717]], "relaxed_in": "r²SCAN+U (U = 1.7 eV on Mn)", "before_relaxation": {"source": "a calculated one from the Materials Cloud three-dimensional crystals database, as copied in the data set Massive Atomic Diversity", "space_group": "Pc", "cell": {"a": 4.991, "b": 5.402, "c": 7.982, "beta": 128.58}, "sites": [["Li", "2a", 0, 0.155, 0], ["Li", "2a", 0.2517, 0.3209, 0.7522], ["Mn", "2a", 0.7451, 0.3346, 0.2455], ["Si", "2a", 0.4949, 0.1702, 0.5007], ["O", "2a", 0.1684, 0.1738, 0.5041], ["O", "2a", 0.3779, 0.3201, 0.2835], ["O", "2a", 0.6006, 0.1169, 0.996], ["O", "2a", 0.8256, 0.3082, 0.7189]]}}, "notes_on_the_results": {"notes": ["Through its 4 O, each Li shares corners with 4 Li (Li–O–Li 100 to 107°), 4 Mn and 4 Si. Through its 4 O, Mn shares corners with 8 Li and 4 Si. Through its 4 O, Si shares corners with 8 Li and 4 Mn.", "The crystal lies 7 meV per atom above another structure of this formula, a measured one (COD 2236685) in space group Pmn2_1. That structure has a formation energy of −2.633 eV per atom and 10.5 Å³ per atom, and is listed with 16 atoms in its primitive cell. On its own mesh of k-points, that structure's gap is 3.6 eV in r²SCAN+U (a full calculation may find another magnetic order, and a gap that differs by about 1 eV).", "Occupations of the d shells' natural orbitals, out of 1 for each spin, with U = 1.7 eV on Mn: Mn, majority 1.00 × 2, 0.99 × 3 and minority 0.08 × 2, 0.07, 0.04, 0.03."]}, "run_times": {"relaxation_and_ground_state": ["r²SCAN+U single point, 6 runs (16 atoms, spin-polarised): from 16 s to 51 s (both of those: 54 k-points, light settings) on 4 vCPUs (AMD EPYC), summing to 2.9 min.", "r²SCAN+U single point, 13 runs (spin-polarised): from 9 s (32 atoms, 3×3×3 k-mesh, light settings) to 24 s (32 atoms, 5×5×5 k-mesh) on 16 vCPUs (AMD EPYC), summing to 2.8 min.", "r²SCAN+U relaxation (16 atoms, 54 k-points, spin-polarised, 5 steps): 15 s on 16 vCPUs (AMD EPYC).", "r²SCAN+U single point with band energies, 3 runs (32 atoms, 5×5×5 k-mesh, spin-polarised): from 32 s (bands at 11 k-points) to 65 s (bands at 73 k-points) on 16 vCPUs (AMD EPYC), summing to 2.2 min.", "Together these used 95 vCPU-minutes."]}}